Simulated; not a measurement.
{"formula": "Tl3TaSeS3", "space_group": "R3m", "property": "orbital make-up of the electronic states", "method": {"name": "r²SCAN+rVV10, with Löwdin's projections of the states", "program": "our DFT code", "known_error": "In our tests on 61 crystals, our DFT code and VASP agreed within 0.05 eV on a centre and 1 point on a share nine times in ten, but another choice of orbitals often changes a share by 10 to 60% of itself, and typically moves a centre by 0.1 eV, or by 0.3 for an early metal's d and 0.7 for a metal's p."}, "notes": ["Our DFT code projects the states on free atoms' orbitals, made orthogonal by Löwdin's method, and our own script averages over energy, so counts and shares are approximate.", "A shell's centre is the mean energy of the middle 80% of its filled states, over all its element's atoms, and its marks are the means around their 10% and 90% points. Its count includes its share of the bonds, so a formally empty shell has one too.", "Energies are from the valence-band top, and states are counted down to −17 eV. A shell may have gaps between its marks, so its centre is a mean and needn't be a level. Weight in a distant band can pull a mark far out, and the centre too.", "The shares of the highest filled and the lowest empty state are means over any states that are degenerate with them. Those within 0.3 eV can differ, since a flatter band nearby can outweigh that state.", "The rest of the states lies in shells that aren't named, such as most elements' outer s, or in no orbital, as between the atoms. Most metals' empty p shells aren't projected on, so their neighbours' counts and shares take in part of that weight.", "These states are calculated without spin–orbit coupling, which would split Se 4p, Ta 5d and Tl 6p.", "The remaining notes are on the crystal's structure and ground state.", "The gap in r²SCAN+rVV10 is typically 20 to 30% too narrow, by our tests.", "With spin–orbit coupling a gap in r²SCAN+rVV10 is usually too narrow, so it needn't be nearer the real one than the gap without."], "values": {"filled_shells": {"Tl 6s": {"electrons_per_atom": 1.9, "centre_eV": -3.9, "lower_mark_eV": -5.5, "upper_mark_eV": -0.6}, "Tl 6p": {"electrons_per_atom": 1.0, "centre_eV": null, "lower_mark_eV": null, "upper_mark_eV": -1.1}, "Ta 5d": {"electrons_per_atom": 3.6, "centre_eV": null, "lower_mark_eV": null, "upper_mark_eV": -0.8}, "Se 4p": {"electrons_per_atom": 4.5, "centre_eV": -1.63, "lower_mark_eV": -3.8, "upper_mark_eV": -0.4}, "S 3p": {"electrons_per_atom": 4.5, "centre_eV": -1.95, "lower_mark_eV": -3.9, "upper_mark_eV": -0.7}}, "shares_within_0.3_eV_of_the_valence_band_top_percent": {"Se 4p": 49, "S 3p": 22, "Tl 6s": 18, "Ta 5d": 7, "Tl 6p": 2, "the rest": 2}, "shares_within_0.3_eV_of_the_conduction_band_bottom_percent": {"Tl 6p": 48, "Ta 5d": 28, "S 3p": 11, "Se 4p": 4, "Tl 6s": 1, "the rest": 8}, "shares_of_the_highest_filled_state_percent": {"Se 4p": 51, "S 3p": 25, "Tl 6s": 18, "Ta 5d": 3, "Tl 6p": 1, "the rest": 3}, "shares_of_the_lowest_empty_state_percent": {"Tl 6p": 53, "Ta 5d": 23, "Se 4p": 8, "S 3p": 7, "the rest": 9}}, "structure": {"cell": {"a": 10.676, "c": 6.968}, "sites": [["Tl", "9b", 0.1558, 0.8442, 0], ["Ta", "3a", 0, 0, 0.6367], ["Se", "3a", 0, 0, 0.2886], ["S", "9b", 0.2187, 0.7813, 0.4196]], "relaxed_in": "r²SCAN+rVV10", "starting_structure": "a calculated one from the Open Quantum Materials Database"}, "ground_state": {"method": "r²SCAN+rVV10", "program": "our DFT code", "energy_above_hull_meV_per_atom": 0, "magnetic_order": "none"}, "notes_on_the_results": {"notes": ["Part of Tl 6p lies far down, among the s bands, which pull its lower mark down to −12.0 eV, and can pull its centre too, which comes out at −4.02 eV, so neither is given as a value.", "Part of Ta 5d lies far down, among the s bands, which pull its lower mark down to −9.0 eV, and can pull its centre too, which comes out at −2.66 eV, so neither is given as a value."]}, "run_times": {"this_property": ["Our DFT code, r²SCAN+rVV10 single point with density of states (8 atoms, 5×5×5 k-mesh, 10×10×10 k-mesh for the density of states): 15 s on 16 vCPUs (AMD EPYC)."]}}